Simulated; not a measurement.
{"formula": "Ca2Mn2O5", "space_group": "Cm", "property": "relaxed structure and formation energy", "method": {"name": "r²SCAN+U (U = 1.7 eV on Mn)", "program": "dft", "known_error": "On oxides and halides with a U in our tests, it missed measured formation enthalpies by 0.03 eV per atom and volumes by 1% on average. Its competing phases and elements may have used any of our builds. Put on one zero, their energies agreed within 0.13 meV per atom in nine of ten, but about one magnetic run in fifty ended in another state."}, "notes": ["A learned potential took the relaxation's first steps, and DFT finished it. No distortion of lower symmetry was looked for, except any that an order of spins or orbitals brings, so the crystal may be unstable against one.", "The hull is built from a list of measured and predicted phases of these elements, in the same method. Most of those were relaxed by a learned potential and then loosely by DFT, which in a few left the potential's cell as it was.", "The energies of the metals with a U, and of O₂, F₂ and Cl₂, each have a shift that is fitted to measured formation enthalpies.", "The states at the Fermi level are averaged over about 0.1 eV.", "A label such as Ca1 counts that element's sites, in the structure's order.", "The formation energy is relative to fcc Ca, Mn's fitted energy and O₂'s fitted energy.", "r²SCAN+U can choose the wrong magnetic order, or give one to a crystal that really has none."], "caution": "Some of these results are doubtful; see the notes after them.", "values": {"formation_energy_eV_per_atom": -2.582, "energy_above_hull_meV_per_atom": 70, "band_gap_eV": 0.0, "states_at_fermi_level_per_eV_per_atom": 0.07, "unenhanced_sommerfeld_coefficient_mJ_per_K2_per_mol_of_atoms": 0.16, "density_g_per_cm3": 4.05, "volume_Å3_per_atom": 12.29, "magnetic_order": "ferromagnetic", "kind_of_order_is_decided_in_this_method": false, "net_moment_μB_per_formula_unit": 8.0, "dimensions_of_bonding": 3, "is_polar": true, "nearest_neighbours_Å": {"Mn–O": 1.87, "Ca–O": 2.27}, "neighbours": {"Ca1": "8 O (7 at 2.31 to 2.60 and 1 at 2.94 Å) [1 more O at 3.16 Å]", "Ca2": "8 O at 2.27 to 2.76 Å [1 more O at 3.22 Å]", "Mn1": "4 O (2 at 1.98, 1 at 2.05 and 1 at 2.06 Å) [MnO₄ tetrahedron, angles 101 to 132°]", "Mn2": "4 O (2 at 1.87, 1 at 1.94 and 1 at 1.95 Å) [MnO₄, with angles of 99, 104, 109 and 140°]", "Mn3": "6 O at 1.92 to 2.02 Å [MnO₆ octahedron]", "O1 and O2": "2 Mn at 1.94 to 2.06 Å (112 to 120° apart) and 2 Ca at 2.27 to 2.31 Å", "O3": "2 Mn at 1.87 and 2.02 Å (153° apart) and 3 Ca (1 at 2.39, 1 at 2.68 and 1 at 2.76 Å)", "O4 and O5": "2 Mn at 1.92 to 1.95 Å (166 to 173° apart) and 4 Ca at 2.44 to 2.60 Å", "O6": "2 Mn at 1.94 and 1.98 Å (146° apart) and 3 Ca (1 at 2.34, 1 at 2.48 and 1 at 2.94 Å)"}, "shortest_distances_of_other_pairs_Å": {"Ca–Mn": 3.04, "Ca–Ca": 3.22, "Mn–Mn": 3.31}, "lowest_mixture_of_other_formulas": [{"formula": "CaMn2O4", "space_group": "Pbcm", "share_of_atoms": 0.778, "formation_energy_eV_per_atom": -2.469}, {"formula": "CaO", "space_group": "Fm-3m", "share_of_atoms": 0.222, "formation_energy_eV_per_atom": -3.293, "structure_is_from": "the Materials Project"}], "energy_above_that_mixture_meV_per_atom": 70}, "structure": {"cell": {"a": 7.668, "b": 14.959, "c": 5.374, "beta": 134.14}, "sites": [["Ca", "4b", 0, 0.1417, 0], ["Ca", "4b", 0.0439, 0.356, 0.0311], ["Mn", "2a", 0.0895, 0, 0.6182], ["Mn", "2a", 0.4644, 0, 0.5086], ["Mn", "4b", 0.0173, 0.2489, 0.5042], ["O", "2a", 0.1399, 0, 0.0474], ["O", "2a", 0.4433, 0, 0.85], ["O", "4b", 0.0705, 0.3825, 0.5655], ["O", "4b", 0.2654, 0.2337, 0.004], ["O", "4b", 0.2703, 0.2422, 0.5095], ["O", "4b", 0.4634, 0.379, 0.42]], "relaxed_in": "r²SCAN+U (U = 1.7 eV on Mn)", "before_relaxation": {"source": "a calculated one from the Materials Project", "space_group": "Cm", "cell": {"a": 7.74, "b": 15.018, "c": 5.457, "beta": 133.46}, "sites": [["Ca", "4b", 0, 0.1417, 0], ["Ca", "4b", 0.0486, 0.3564, 0.0425], ["Mn", "2a", 0.0991, 0, 0.6316], ["Mn", "2a", 0.4665, 0, 0.5079], ["Mn", "4b", 0.019, 0.2488, 0.5063], ["O", "2a", 0.1447, 0, 0.0548], ["O", "2a", 0.4521, 0, 0.8517], ["O", "4b", 0.077, 0.3829, 0.5567], ["O", "4b", 0.266, 0.2351, 0.0054], ["O", "4b", 0.2728, 0.237, 0.5128], ["O", "4b", 0.4589, 0.3792, 0.4235]]}}, "notes_on_the_results": {"notes": ["Through its 8 O, each Ca shares faces with 3 Ca and 3 Mn, edges with 2 Mn, and corners with 9 Ca and 3 Mn. Through their 4 O, Mn1 and Mn2 each share edges with 2 Ca, and corners with 6 Ca and 4 Mn (Mn–O–Mn 112 to 153°). Through its 6 O, Mn3 shares faces with 6 Ca, edges with 2 Ca, and corners with 6 Mn (Mn–O–Mn 146 to 173°).", "Another structure of this formula, one from the Materials Project in space group Pbam, lies 37 meV per atom below the crystal. That structure has a formation energy of −2.619 eV per atom and 11.5 Å³ per atom, and is listed with 18 atoms in its primitive cell. On its own mesh of k-points, that structure's gap is 2.2 eV in r²SCAN+U (a full calculation may find another magnetic order, and a gap that differs by about 1 eV). The Materials Project or the COD lists a sample in that space group.", "Occupations of the d shells' natural orbitals, out of 1 for each spin, with U = 1.7 eV on Mn: Mn1, majority 1.00, 0.99, 0.98, 0.96, 0.95 and minority 0.11, 0.09, 0.07, 0.06, 0.04; Mn2, majority 1.00, 0.99 × 2, 0.97, 0.54 and minority 0.21, 0.13, 0.12, 0.10, 0.07; Mn3, majority 1.00 × 2, 0.99, 0.69, 0.62 and minority 0.23, 0.22, 0.10 × 3.", "The electrons with a U may settle in several states, and this is the lowest that a search found in this cell.", "Its electrons could fill whole bands, but these overlap the next by at least 0.81 eV.", "The crystal comes out as a metal with its U, which suits insulators: a U favours moments, and an order of charges or orbitals that would open a gap can be missed."]}, "run_times": {"relaxation_and_ground_state": ["The learned potential PET-OMat, first guess at the structure, which DFT may not use (18 atoms): 11 s on 4 vCPUs (AMD EPYC).", "r²SCAN+U single point, 12 runs (18 atoms, spin-polarised): from 19 s (24 k-points, light settings) to 42 s (36 k-points) on 4 vCPUs (AMD EPYC), summing to 5.6 min.", "r²SCAN+U single point, 22 runs (spin-polarised): from 13 s (18 atoms, 90 k-points, light settings) to 71 s (36 atoms, 48 k-points, light settings) on 16 vCPUs (AMD EPYC), summing to 10 min.", "r²SCAN+U search for the lowest filling of the orbitals, 2 runs (18 atoms, 12 k-points, spin-polarised, light settings): 25 to 37 s each on 4 vCPUs (AMD EPYC).", "r²SCAN+U relaxation, 5 runs (spin-polarised): from 71 s (18 atoms, 189 k-points, 8 steps) to 1.8 min (18 atoms, 400 k-points, 7 steps) on 16 vCPUs (AMD EPYC), summing to 7.7 min.", "r²SCAN+U single point with band energies, 2 runs (18 atoms, 400 k-points, spin-polarised): 57 s (bands at 16 k-points) and 2.2 min (bands at 272 k-points) on 16 vCPUs (AMD EPYC).", "Together these used 6.1 vCPU-hours."]}}